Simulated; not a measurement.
{"formula": "Mg4Se3S", "space_group": "Pmn2_1", "property": "point defect", "of": {"defect": "Cr on Mg's site", "site": ["Mg", "2a", 0, 0.1541, 0]}, "method": {"name": "r²SCAN+rVV10 supercell at one k-point, searched from several starting structures in PBEsol, corrected for its size, and set against HSE06's band edges", "program": "VASP 6.6.1, with our DFT code for the band edges and the permittivity, and pydefect 0.10.1 for the correction", "known_error": "Twenty-nine levels of Ti to Cu, nearly all in tetrahedral semiconductors, were 0.2 eV from measured ones on average, but both in gaps of over 3.5 eV were 0.8 too high; formation energies were 0.5 eV off for Schottky and Frenkel pairs, nearly all in halides, and a like calculation of neutral oxygen vacancies was 0.8 eV off."}, "notes": ["Charges from +4 to −2 were calculated, in a supercell of 48 atoms whose images lie 9.8 Å apart. There, at one mean-value k-point, away from Γ, VASP relaxed 41 defect structures with PBEsol, and then, with r²SCAN+rVV10, the best at each charge that the defect held. A relaxation stops, often at its first step in the second functional, once it is predicted to gain under 4 meV more in the first or 8 meV in the second, and that gain is counted. One that runs out of steps may have up to 50 meV left. The size correction (after Kumagai and Oba) uses a static permittivity of 6.4 to 7.0 by axis. Of three sites it is on the one that is lowest at a charge of +4, by 0.03 and 0.07 eV in PBEsol. Its other charges were started only there, and on another site its levels may differ.", "Where Cr has a partly filled d or f shell, its levels are less sure, since r²SCAN misplaces such a shell.", "The remaining notes are on the crystal's structure and ground state.", "The gap in r²SCAN+rVV10 is typically 20 to 30% too narrow, by our tests."], "caution": "Some of these results are doubtful; see the notes after them.", "structure": {"cell": {"a": 8.323, "b": 7.207, "c": 6.699}, "sites": [["Mg", "2a", 0, 0.1541, 0], ["Mg", "2a", 0, 0.8302, 0.4823], ["Mg", "4b", 0.2429, 0.6712, 0.0006], ["Se", "2a", 0, 0.163, 0.6161], ["Se", "4b", 0.2492, 0.3322, 0.1167], ["S", "2a", 0, 0.8316, 0.1162]], "relaxed_in": "r²SCAN+rVV10", "starting_structure": "a calculated one from the Alexandria database"}, "values": {"host_band_gap_eV": 3.86, "stable_charges": [2, 1, 0, -1], "transition_levels": [{"charges": "+2/+1", "above_valence_band_eV": 0.34, "below_conduction_band_eV": 3.52}, {"charges": "+1/0", "above_valence_band_eV": 1.38, "below_conduction_band_eV": 2.48}, {"charges": "0/-1", "above_valence_band_eV": 2.96, "below_conduction_band_eV": 0.9}], "formation_energy_with_fermi_level_at_valence_band_top_eV": {"+2": -0.79, "+1": -0.44, "0": 0.94, "-1": 3.9}, "formation_energy_with_fermi_level_in_mid_gap_eV": 0.94, "growth_for_these_energies": {"favours_the_defect": "most", "chemical_potentials_from_elements_at_0_K_eV": {"Cr": 0.0, "Mg": -1.5}, "in_equilibrium_with": ["the phases into which the crystal would decompose, in its place", "elemental Cr", "solid MgS from the Materials Project", "solid Cr₃Se₄ from the Materials Project"]}, "unpaired_electrons": {"+2": 2, "+1": 3, "0": 4, "-1": 5}, "capture_of_a_carrier": {"charge_before": 1, "captures": "electron", "zero_phonon_line_eV": 2.48, "relaxation_energy_eV": 0.48, "mean_phonon_energy_meV": 34, "huang_rhys_factor": 14.2, "classical_barrier_to_nonradiative_capture_eV": 2.05, "emission_peak_if_radiative_eV": 1.99, "emission_width_at_300_K_eV": 0.4}}, "ground_state": {"method": "r²SCAN+rVV10", "program": "our DFT code", "energy_above_hull_meV_per_atom": 29, "magnetic_order": "none"}, "notes_on_the_results": {"notes": ["Aligned by the mean electrostatic potential, HSE06's valence-band top lies 0.36 eV below r²SCAN+rVV10's, and its conduction-band bottom 0.03 eV above r²SCAN+rVV10's, whose gap is 3.47 eV with the supercell's settings. Unless it is said below, a deep level stays put while those edges move, so its depth changes by that edge's shift.", "At a charge of +2, with two unpaired electrons and 85% of the atoms' spin on one Cr, it has 1 S at 2.25 Å and 3 Se at 2.37 Å, where Mg had 1 S at 2.45 Å and 3 Se at 2.57 Å. At a charge of +1, with three unpaired electrons and 93% of the atoms' spin on one Cr, it has 1 S at 2.33 Å and 3 Se at 2.46 Å, where Mg had 1 S at 2.45 Å and 3 Se at 2.57 Å. At a charge of 0, with four unpaired electrons and 97% of the atoms' spin on one Cr, it has 1 S at 2.41 Å and 3 Se at 2.54 to 2.60 Å, where Mg had 1 S at 2.45 Å and 3 Se at 2.57 Å. At a charge of −1, with five unpaired electrons and 97% of the atoms' spin on one Cr, it has 1 S at 2.44 Å and 3 Se at 2.62 to 2.66 Å, where Mg had 1 S at 2.45 Å and 3 Se at 2.57 Å.", "These energies put the crystal 29 meV per atom above its competing phases of other formulas, which is within the functional's error, so it is taken as level with them, which narrows the chemical potentials' range or fixes them.", "At a charge of +1 the defect can capture an electron from the conduction-band bottom, which frees 2.48 eV. The atoms then move, by 3.9 amu^½ Å in mass-weighted distance, and give 0.48 eV to phonons, so the emission peaks at 1.99 eV. Of that relaxation, 0.16 eV is the correction for the cell's size, mostly for the ions' polarisation beyond it. The motion and its forces are only those within the cell. By the forces that set off that motion, the phonons' mean energy is 34 meV, and so the Huang–Rhys factor is 14. That makes the band 0.30 eV wide at half its height in the cold, and 0.40 eV at 300 K. The two states' parabolas cross 2.0 eV up, which is the classical barrier to capture without light. Any error in HSE06's gap passes into these energies. Stiff modes rule the phonons' mean energy, so the Huang–Rhys factor is a lower bound. This isn't the light of a transition within Cr's own d or f shells, which wasn't calculated. In our tests in GaN, this method's emission peaks were 0.15 to 0.9 eV too low.", "With the Fermi level at the valence-band top, the formation energy is 1.60 eV at a charge of +4 and 9.03 eV at −2. By these runs those charges are never stable, and in a larger cell the defect may not keep them.", "With the Fermi level less than 0.44 eV above the valence-band top its energy is below zero, so it would form until it had pushed the Fermi level back.", "The level (+2/+1) lies inside r²SCAN's own valence band, and would leave the gap if it moved with that edge to HSE06's. By this method, the last hole at a charge of +2 is bound hardly more deeply, if at all, than one that traps itself in the perfect crystal, which gains 0.28 eV with its self-interaction avoided. So it may belong or pass to the host, and that charge may not be stable. Only the nearest neighbours are listed, so longer bonds may be left out. HSE06 often makes so wide a gap too narrow, by a few tenths of an eV or, in the widest, by over 2 eV, so levels may lie further from one edge or both than is given, and one just inside the true gap may be missed. The edges' error also passes into the formation energies of charged states, and of those with a shallow or localised carrier.", "The remaining notes are on the crystal's structure and ground state.", "Learned potentials relaxed some other structures of this formula and put them higher, and DFT didn't calculate them, so one may still be lower."]}, "run_times": {"this_property": ["Our DFT code, r²SCAN single point, 2 runs (16 atoms): 16 s (24 k-points) and 39 s (96 k-points) on 4 vCPUs (AMD EPYC).", "Our DFT code, r²SCAN single point with band energies (16 atoms, 24 k-points, bands at 72 k-points): 21 s on 16 vCPUs (AMD EPYC).", "Our DFT code, r²SCAN single point with band energies, 3 runs (16 atoms): from 16 s (24 k-points, bands at 5 k-points) to 25 s (54 k-points, bands at 4 k-points) on 4 vCPUs (AMD EPYC), summing to 60 s.", "Our DFT code, HSE06 single point (16 atoms, 3×3×3 k-mesh): 69 s on 16 vCPUs (AMD EPYC).", "Our DFT code, r²SCAN DFPT Γ-point phonons, permittivity and Born charges with their ground state (16 atoms, 24 k-points, further k-points of its own for the field's response): 83 s on 16 vCPUs (AMD EPYC).", "pydefect, finite-size charge corrections, 41 runs: 2 to 4 s each on 4 vCPUs, summing to 1.8 min.", "Its runs, timed or not, include those on the perfect crystal, and any on an element, but not those behind its hull of competing phases."]}}